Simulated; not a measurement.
{"formula": "Ca2InSbAs", "space_group": "P2_1/m", "property": "orbital make-up of the electronic states", "method": {"name": "r²SCAN+rVV10, with Löwdin's projections of the states", "program": "our DFT code", "known_error": "In our tests on 61 crystals, our DFT code and VASP agreed within 0.05 eV on a centre and 1 point on a share nine times in ten, but another choice of orbitals often changes a share by 10 to 60% of itself, and typically moves a centre by 0.1 eV, or by 0.3 for an early metal's d and 0.7 for a metal's p."}, "notes": ["Our DFT code projects the states on free atoms' orbitals, made orthogonal by Löwdin's method, and our own script averages over energy, so counts and shares are approximate.", "A shell's centre is the mean energy of the middle 80% of its filled states, over all its element's atoms, and its marks are the means around their 10% and 90% points. Its count includes its share of the bonds, so a formally empty shell has one too.", "Energies are from the Fermi level, and states are counted down to −17 eV. A shell may have gaps between its marks, so its centre is a mean and needn't be a level. Weight in a distant band can pull a mark far out, and the centre too.", "Densities of states are of both spins, and are converged to about 5%, except beside narrow peaks and in dips. Those at the Fermi level are averaged over about 0.1 eV, so beside a steep edge they take in its tail.", "The rest of the states lies in shells that aren't named, such as most elements' outer s, or in no orbital, as between the atoms. Most metals' empty p shells aren't projected on, so their neighbours' counts and shares take in part of that weight.", "The empty d shell of Ca is projected on for the shares, and not for the counts.", "The d shell of Ca is wide enough to take in part of the neighbours' states, so its weight at the Fermi level can be too high.", "These states are calculated without spin–orbit coupling, which would split In 5p and Sb 5p."], "structure": {"cell": {"a": 8.37, "b": 4.331, "c": 8.339, "beta": 115.86}, "sites": [["Ca", "2e", 0.0493, 0.25, 0.3328], ["Ca", "2e", 0.5678, 0.25, 0.7033], ["In", "2e", 0.6255, 0.25, 0.0938], ["Sb", "2e", 0.147, 0.25, 0.9904], ["As", "2e", 0.7201, 0.25, 0.4419]], "relaxed_in": "r²SCAN+rVV10", "starting_structure": "a calculated one from the Alexandria database"}, "values": {"filled_shells": {"In 5s": {"electrons_per_atom": 1.2, "centre_eV": -5.96, "lower_mark_eV": -10.1, "upper_mark_eV": -1.9}, "In 5p": {"electrons_per_atom": 2.1, "centre_eV": null, "lower_mark_eV": null, "upper_mark_eV": -1.0}, "Sb 5s": {"electrons_per_atom": 1.8, "centre_eV": -9.23, "lower_mark_eV": -10.6, "upper_mark_eV": -4.7}, "Sb 5p": {"electrons_per_atom": 4.0, "centre_eV": -2.59, "lower_mark_eV": -5.1, "upper_mark_eV": -1.0}, "As 4s": {"electrons_per_atom": 1.7, "centre_eV": -11.04, "lower_mark_eV": -11.3, "upper_mark_eV": -9.0}, "As 4p": {"electrons_per_atom": 4.6, "centre_eV": -2.75, "lower_mark_eV": -4.3, "upper_mark_eV": -1.8}}, "states_at_the_fermi_level_per_eV_per_atom": 0.16, "mean_states_per_eV_per_atom_in_ranges_from_the_fermi_level": {"−1.5 to 0 eV": 0.21, "−0.3 to 0 eV": 0.16, "0 to 0.3 eV": 0.16, "0 to 1.5 eV": 0.43}, "shares_at_the_fermi_level_percent": {"Sb 5p": 33, "Ca 3d": 24, "In 5p": 22, "In 5s": 9, "Sb 5s": 4, "As 4p": 3, "the rest": 5}, "states_at_the_fermi_level_per_eV_per_atom_of_its_element": {"Ca 3d": 0.093, "In 5s": 0.067, "In 5p": 0.17, "Sb 5s": 0.031, "Sb 5p": 0.26, "As 4s": 0.002, "As 4p": 0.027}}, "ground_state": {"method": "r²SCAN+rVV10", "program": "our DFT code", "energy_above_hull_meV_per_atom": 74, "magnetic_order": "none"}, "notes_on_the_results": {"notes": ["Part of In 5p lies far down, among the s bands, which pull its lower mark down to −10.1 eV, and can pull its centre too, which comes out at −3.99 eV, so neither is given as a value.", "Within 1.5 eV of the Fermi level the density of states, per eV and atom and averaged over about 0.1 eV, is highest (0.83) at +1.00 eV. Within 1.5 eV of the Fermi level it is lowest (0.14) at −0.55 eV."]}, "run_times": {"this_property": ["Our DFT code, r²SCAN+rVV10 single point with density of states, 2 runs (10 atoms, 200 k-points, 1,215-point k-mesh for the density of states): 40 to 45 s each on 16 vCPUs (AMD EPYC).", "Of these, the runs added for the analysis of the shells (methods run: r²SCAN+rVV10) used 12 vCPU-minutes.", "Of these, the runs added for the analysis of the Fermi level (methods run: r²SCAN+rVV10) used 11 vCPU-minutes.", "A calculation may also rest on runs that weren't added for it."]}}